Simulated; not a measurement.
{"formula": "Hf2Ti4Al3C3", "space_group": "C2/c", "property": "plasma frequency and Fermi velocity", "method": {"name": "r²SCAN", "program": "The DFT code and BoltzTraP2 26.3.1", "known_error": "In our tests on 28 metals, its plasma frequencies missed the measured ones by 13% in the median and were mostly too high, most of all in the magnets Fe and FeSn, at 1.7 and 2.6 times the measured."}, "notes": ["BoltzTraP2 interpolated the bands from 1214 irreducible k-points. The sums over the Fermi surface are at 300 K, without spin–orbit coupling. The plasma frequency is Drude's, unscreened. All electrons are taken to have one mean free path λ, which isn't calculated. Correlations that make electrons heavier are left out."], "structure": {"cell": {"a": 9.391, "b": 5.422, "c": 14.033, "beta": 102.88}, "sites": [["Hf", "8f", 0.0488, 0.082, 0.8999], ["Ti", "8f", 0.1097, 0.4136, 0.0793], ["Ti", "8f", 0.2252, 0.4181, 0.4207], ["Al", "4e", 0, 0.4538, 0.25], ["Al", "8f", 0.2314, 0.1476, 0.2501], ["C", "4c", 0.25, 0.25, 0], ["C", "8f", 0.0834, 0.2503, 0.5]], "relaxed_in": "r²SCAN", "starting_structure": "a calculated one from the Open Quantum Materials Database"}, "values": {"plasma_frequency_eV": 2.72, "rms_fermi_velocity_1e5_m_per_s": 3.44, "resistivity_times_mean_free_path_1e-16_ohm_m2": 25.2, "lowest_plasma_frequency_eV": 1.62, "highest_plasma_frequency_eV": 3.15, "resistivity_times_mean_free_path_along_best_axis_1e-16_ohm_m2": 19.7, "resistivity_times_mean_free_path_along_worst_axis_1e-16_ohm_m2": 55.5}, "ground_state": {"method": "r²SCAN", "program": "dft", "energy_above_hull_meV_per_atom": 0, "magnetic_order": "none"}, "notes_on_the_results": {"notes": ["The plasma frequency is 3.15 eV along b, 3.10 along a and 1.62 normal to the ab plane, with a root mean square of 2.72. On their own k-mesh, these sums have 0.35 states per eV and atom at the Fermi level.", "The resistivity times λ is 19.7 × 10⁻¹⁶ Ω m² along b, 20.0 along a and 55.5 normal to the ab plane, with a harmonic mean of 25.2."]}, "run_times": {"this_property": ["r²SCAN single point with band energies, 8 runs (24 atoms, 144 k-points): from 17 s (bands at 64 k-points) to 90 s (bands at 607 k-points) on 16 vCPUs, summing to 8.1 min.", "BoltzTraP2, band interpolation and Boltzmann transport, 4 runs (24 atoms, 7 bands): from 3 s (64 irreducible k-points) to 7 s (1,214 irreducible k-points) on 4 vCPUs (Intel Xeon), summing to 16 s.", "Together these used 2.2 vCPU-hours."]}}